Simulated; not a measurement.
{"formula": "NaYCo2F8", "space_group": "Cmmm", "property": "refractive index and optical absorption", "method": {"name": "r²SCAN+U by independent particles, moved to HSE06's gap, without excitons, local fields, phonons or spin–orbit coupling", "program": "dft", "known_error": "We have no test on magnets, and in our tests on 54 other crystals with direct gaps over 1.2 eV, it missed the refractive index measured below the gap by 3% on average."}, "notes": ["In a magnet one shift for all transitions is crude, and those within an ion's own shell, which colour many such crystals, are missing.", "The onsets share the error of HSE06's gap. In our tests on 44 magnetic insulators of 3d metals, HSE06 missed the measured gap, mostly an edge of absorption, by 0.7 eV on average, and was usually too wide.", "The remaining notes are on the crystal's structure and ground state.", "In our tests on five chlorides and bromides, the gap in r²SCAN with a U was up to 1.5 eV too narrow. We have tested no fluoride, whose gap may be several eV too narrow.", "r²SCAN+U can choose the wrong magnetic order, or give one to a crystal that really has none."], "values": {"refractive_index_at_long_wavelengths": 1.47, "electronic_permittivity": 2.17, "refractive_index_at_589_nm": 1.48, "refractive_index_at_589_nm_by_polarisation": {"along a": 1.48, "along b": 1.47, "along c": 1.5}, "birefringence_at_long_wavelengths": 0.032, "birefringence_at_589_nm": 0.034, "abbe_number": 77, "onset_of_direct_absorption_at_1_per_μm_eV": 6.28, "onset_above_band_gap_eV": 1.24, "onset_of_direct_absorption_at_10_per_μm_eV": 7.35, "direct_absorption_at_589_nm_per_μm": 0, "efficiency_of_an_ideal_solar_cell_0.5_μm_thick_by_direct_absorption_percent": 0.0}, "structure": {"cell": {"a": 6.965, "b": 7.009, "c": 6.597}, "sites": [["Na", "2a", 0, 0, 0], ["Y", "2d", 0, 0, 0.5], ["Co", "4l", 0, 0.5, 0.2382], ["F", "4i", 0, 0.3179, 0], ["F", "4j", 0, 0.315, 0.5], ["F", "8o", 0.2111, 0, 0.2604]], "relaxed_in": "r²SCAN+U (U = 2.3 eV on Co)", "starting_structure": "a calculated one from the Alexandria database"}, "ground_state": {"method": "r²SCAN+U", "program": "dft", "energy_above_hull_meV_per_atom": 77, "magnetic_order": "antiferromagnetic"}, "notes_on_the_results": {"notes": ["Every transition is moved up by 1.17 eV, which makes the least direct gap 5.05 eV, as in HSE06. The band gap in HSE06 is 5.03 eV, and without phonons nothing is absorbed between the two.", "The transition across r²SCAN+U's least direct gap is forbidden or nearly so: its Kane energy 2|p|²/m is under 0.01 eV. No transition at that point up to 3.0 eV higher has a mean Kane energy of 1 eV.", "Direct absorption that is under 1 per μm, but can still matter in a thick piece, begins at the least direct gap of 5.05 eV.", "Some polarisation reaches 1 per μm at 5.19 eV, and each has done so by 6.26 eV. But they don't all reach it at once until 7.27 eV. By axis, it is first reached at 6.05 eV along a, 5.19 eV along b and 6.26 eV along c.", "Up to 12 eV, the mean ε₂, smoothed by 0.1 eV, has peaks of 0.39 at 7.4 eV, 1.0 at 8.8 eV and 2.3 at 10.9 eV."]}, "run_times": {"this_property": ["HSE06 single point with band energies (24 atoms, 16 k-points, bands at 5 k-points, spin-polarised): 44 s on 16 vCPUs (Intel Xeon).", "r²SCAN+U single point with independent-particle optics (24 atoms, 128 k-points, 210 bands, k·p interpolation between the k-points, spin-polarised): 2.3 min on 16 vCPUs (Intel Xeon).", "r²SCAN+U single point with independent-particle optics (24 atoms, 128 k-points, 1 k-point for the optics, 71 empty bands, spin-polarised): 23 s on 16 vCPUs (Intel Xeon).", "Together these used 55 vCPU-minutes."]}}